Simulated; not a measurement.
{"series": "HfO2 with n Ti on cation sites, in a cell of 32 formula units, as a (111) film at 0% strain", "what_changes": "the number n", "about": "These values are gathered from the members' own records, and the series may have further members that aren't given here. A pair of members is compared in the methods that have both. The methods disagree on it if two put it in opposite orders, each by more than any stated margin, and it's otherwise too close to tell if one is within that margin. Signs are counted likewise. A percentage is null where the mean size is within the margin. Agreement between methods doesn't show that they're right.", "quantities": [{"quantity": "the monoclinic (P2₁/c) phase's energy over that of the polar phase in the film's named orientation, in meV per formula unit", "methods_and_checks": ["DFT, from structures that the learned potential PET-MAD proposed. Each semilocal functional has its own relaxations, and any other method is a single point on those of r²SCAN+rVV10. A film is a bulk cell, strained from its own composition's stress-free polar phase. This phase takes its lowest orientation on that plane in r²SCAN+rVV10, while the polar one that it's set against isn't turned. The other methods mostly keep that orientation, which needn't be their lowest. The nearest checks against measurements follow, for r²SCAN+rVV10. The tetragonal phase's energy over the monoclinic's at 0 K, against the heats of that change in hot HfO2 and ZrO2: 28% too high on 2 values (mark 30%); the change is 98% off. This missed our marks. Whether the dopants with which one lab found a high remanent polarisation (Y, La, Sr, Ba, Nd, Sm and Er) favour polar over monoclinic HfO2, at 6.25%, more than those with a low one (Al, Ga, In, Mg, Co and Ni): 42 of 42 pairs go the right way. This met our marks. The order within either group wasn't tested. Which way HfO2's phases move with more Y, Sr, Ba, Mg or Ce, against experiment: 5 of 6 go the right way. This met our marks. The wrong one is Mg's."], "members": [{"member": "n = 0 (Hf32O64)", "note": "Its own record lists a doubt. The cell that is listed as the monoclinic phase is strongly distorted, and lies 28% of the way to the tetragonal phase.", "r²SCAN": 24.4, "PBEsol": 35.7, "LDA": 58.4, "HSE06": 9.7}, {"member": "n = 2 (Hf30Ti2O64)", "note": "A cell that was begun as the Pbcn phase ended nearest to the monoclinic one, 3.8 meV per formula unit lower in r²SCAN+rVV10, and isn't counted. Its own record lists a doubt. The cell that is listed as the monoclinic phase is strongly distorted, and lies 25% of the way to the polar phase.", "r²SCAN": 7.1, "PBEsol": 20.4, "LDA": 44.3, "HSE06": -9.7}, {"member": "n = 4 (Hf28Ti4O64)", "note": "A cell that was begun as the Pbcn phase ended nearest to the monoclinic one, 9.0 meV per formula unit lower in r²SCAN+rVV10, and isn't counted. Its own record lists a doubt. The cell that is listed as the monoclinic phase is strongly distorted, and lies 27% of the way to the polar phase.", "r²SCAN": -2.2, "PBEsol": 12.7, "LDA": 38.1, "HSE06": -19.3}]}, {"quantity": "the tetragonal (P4₂/nmc) phase's energy over that of the polar phase in the film's named orientation, in meV per formula unit", "methods_and_checks": ["DFT, from structures that the learned potential PET-MAD proposed. Each semilocal functional has its own relaxations, and any other method is a single point on those of r²SCAN+rVV10. A film is a bulk cell, strained from its own composition's stress-free polar phase. This phase takes its lowest orientation on that plane in r²SCAN+rVV10, while the polar one that it's set against isn't turned. The other methods mostly keep that orientation, which needn't be their lowest. The nearest checks against measurements follow, for r²SCAN+rVV10. The tetragonal phase's energy over the monoclinic's at 0 K, against the heats of that change in hot HfO2 and ZrO2: 28% too high on 2 values (mark 30%); the change is 98% off. This missed our marks. Whether the dopants with which one lab found a high remanent polarisation (Y, La, Sr, Ba, Nd, Sm and Er) favour polar over monoclinic HfO2, at 6.25%, more than those with a low one (Al, Ga, In, Mg, Co and Ni): 42 of 42 pairs go the right way. This met our marks. The order within either group wasn't tested. Which way HfO2's phases move with more Y, Sr, Ba, Mg or Ce, against experiment: 5 of 6 go the right way. This met our marks. The wrong one is Mg's."], "members": [{"member": "n = 0 (Hf32O64)", "r²SCAN+rVV10": 81.8, "r²SCAN": 83.0, "PBEsol": 75.9, "LDA": 69.6, "HSE06": 77.7}, {"member": "n = 2 (Hf30Ti2O64)", "r²SCAN+rVV10": 58.2, "r²SCAN": 53.4, "PBEsol": 52.5, "LDA": 55.7, "HSE06": 45.1}, {"member": "n = 4 (Hf28Ti4O64)", "note": "Its own record lists a doubt. The cell that is listed as tetragonal is so only on average. It has distorted with the cell's own period, and only 43% of the Hf and Zr that could have eight bonds keep them. An undistorted tetragonal phase would lie higher.", "r²SCAN+rVV10": 33.0, "r²SCAN": 25.7, "PBEsol": 28.7, "LDA": 37.3, "HSE06": 13.9}], "agreement": {"margin": 2.0, "all methods": {"on_each_member's_sign": {"agree": 3, "disagree": 0}, "on_each_pair's_order": {"agree": 3, "disagree": 0}}, "r²SCAN against r²SCAN+rVV10": {"on_each_member's_sign": {"agree": 3, "disagree": 0}, "on_each_pair's_order": {"agree": 3, "disagree": 0}, "mean_difference": -3.63, "mean_absolute_difference_as_percent_of_the_mean_size": 7.7, "mean_absolute_difference_in_changes_between_members_as_percent_of_their_mean_size": 17.4}, "PBEsol against r²SCAN+rVV10": {"on_each_member's_sign": {"agree": 3, "disagree": 0}, "on_each_pair's_order": {"agree": 3, "disagree": 0}, "mean_difference": -5.3, "mean_absolute_difference_as_percent_of_the_mean_size": 9.2, "mean_absolute_difference_in_changes_between_members_as_percent_of_their_mean_size": 3.3}, "LDA against r²SCAN+rVV10": {"on_each_member's_sign": {"agree": 3, "disagree": 0}, "on_each_pair's_order": {"agree": 3, "disagree": 0}, "mean_difference": -3.47, "mean_absolute_difference_as_percent_of_the_mean_size": 11.0, "mean_absolute_difference_in_changes_between_members_as_percent_of_their_mean_size": 33.8}, "HSE06 against r²SCAN+rVV10": {"on_each_member's_sign": {"agree": 3, "disagree": 0}, "on_each_pair's_order": {"agree": 3, "disagree": 0}, "mean_difference": -12.1, "mean_absolute_difference_as_percent_of_the_mean_size": 21.0, "mean_absolute_difference_in_changes_between_members_as_percent_of_their_mean_size": 30.7}}}, {"quantity": "the best-oriented polar phase's energy over that of the polar phase in the film's named orientation, in meV per formula unit", "methods_and_checks": ["DFT, from structures that the learned potential PET-MAD proposed. Each semilocal functional has its own relaxations, and any other method is a single point on those of r²SCAN+rVV10. A film is a bulk cell, strained from its own composition's stress-free polar phase. This phase takes its lowest orientation on that plane in r²SCAN+rVV10, while the polar one that it's set against isn't turned. The other methods mostly keep that orientation, which needn't be their lowest. The nearest checks against measurements follow, for r²SCAN+rVV10. The tetragonal phase's energy over the monoclinic's at 0 K, against the heats of that change in hot HfO2 and ZrO2: 28% too high on 2 values (mark 30%); the change is 98% off. This missed our marks. Whether the dopants with which one lab found a high remanent polarisation (Y, La, Sr, Ba, Nd, Sm and Er) favour polar over monoclinic HfO2, at 6.25%, more than those with a low one (Al, Ga, In, Mg, Co and Ni): 42 of 42 pairs go the right way. This met our marks. The order within either group wasn't tested. Which way HfO2's phases move with more Y, Sr, Ba, Mg or Ce, against experiment: 5 of 6 go the right way. This met our marks. The wrong one is Mg's."], "members": [{"member": "n = 0 (Hf32O64)", "r²SCAN+rVV10": 0.0, "r²SCAN": 0.0, "PBEsol": 0.0, "LDA": 0.0, "HSE06": 0.0}, {"member": "n = 2 (Hf30Ti2O64)", "r²SCAN+rVV10": 0.0, "r²SCAN": 0.0, "PBEsol": 0.0, "LDA": 0.0, "HSE06": 0.0}, {"member": "n = 4 (Hf28Ti4O64)", "r²SCAN+rVV10": 0.0, "r²SCAN": 0.0, "PBEsol": 0.0, "LDA": 0.0, "HSE06": 0.0}], "agreement": {"margin": 2.0, "all methods": {"on_each_member's_sign": {"agree": 0, "disagree": 0, "too_close_to_tell": 3}, "on_each_pair's_order": {"agree": 0, "disagree": 0, "too_close_to_tell": 3}}, "r²SCAN against r²SCAN+rVV10": {"on_each_member's_sign": {"agree": 0, "disagree": 0, "too_close_to_tell": 3}, "on_each_pair's_order": {"agree": 0, "disagree": 0, "too_close_to_tell": 3}, "mean_difference": 0.0, "mean_absolute_difference_as_percent_of_the_mean_size": null, "mean_absolute_difference_in_changes_between_members_as_percent_of_their_mean_size": null}, "PBEsol against r²SCAN+rVV10": {"on_each_member's_sign": {"agree": 0, "disagree": 0, "too_close_to_tell": 3}, "on_each_pair's_order": {"agree": 0, "disagree": 0, "too_close_to_tell": 3}, "mean_difference": 0.0, "mean_absolute_difference_as_percent_of_the_mean_size": null, "mean_absolute_difference_in_changes_between_members_as_percent_of_their_mean_size": null}, "LDA against r²SCAN+rVV10": {"on_each_member's_sign": {"agree": 0, "disagree": 0, "too_close_to_tell": 3}, "on_each_pair's_order": {"agree": 0, "disagree": 0, "too_close_to_tell": 3}, "mean_difference": 0.0, "mean_absolute_difference_as_percent_of_the_mean_size": null, "mean_absolute_difference_in_changes_between_members_as_percent_of_their_mean_size": null}, "HSE06 against r²SCAN+rVV10": {"on_each_member's_sign": {"agree": 0, "disagree": 0, "too_close_to_tell": 3}, "on_each_pair's_order": {"agree": 0, "disagree": 0, "too_close_to_tell": 3}, "mean_difference": 0.0, "mean_absolute_difference_as_percent_of_the_mean_size": null, "mean_absolute_difference_in_changes_between_members_as_percent_of_their_mean_size": null}}}, {"quantity": "the polar phase's gap, in eV", "methods_and_checks": ["DFT, from structures that the learned potential PET-MAD proposed. Each semilocal functional has its own relaxations, and any other method is a single point on those of r²SCAN+rVV10. A film is a bulk cell, strained from its own composition's stress-free polar phase. The gap counts a defect's level. The nearest checks against measurements follow. The HSE06 gap, against a film of Hf0.5Zr0.5O2: 6% too high on 1 value (mark 10%). This met our marks."], "members": [{"member": "n = 0 (Hf32O64)", "r²SCAN+rVV10": 4.98, "r²SCAN": 4.98, "PBEsol": 4.38, "LDA": 4.37, "HSE06": 6.14}, {"member": "n = 2 (Hf30Ti2O64)", "r²SCAN+rVV10": 3.38, "r²SCAN": 3.38, "PBEsol": 3.01, "LDA": 3.03, "HSE06": 4.68}, {"member": "n = 4 (Hf28Ti4O64)", "r²SCAN+rVV10": 3.31, "r²SCAN": 3.31, "PBEsol": 2.93, "LDA": 2.95, "HSE06": 4.59}], "agreement": {"margin": 0.03, "all methods": {"on_each_member's_sign": {"agree": 3, "disagree": 0}, "on_each_pair's_order": {"agree": 3, "disagree": 0}}, "r²SCAN against r²SCAN+rVV10": {"on_each_member's_sign": {"agree": 3, "disagree": 0}, "on_each_pair's_order": {"agree": 3, "disagree": 0}, "mean_difference": 0.0, "mean_absolute_difference_as_percent_of_the_mean_size": 0.0, "mean_absolute_difference_in_changes_between_members_as_percent_of_their_mean_size": 0.0}, "PBEsol against r²SCAN+rVV10": {"on_each_member's_sign": {"agree": 3, "disagree": 0}, "on_each_pair's_order": {"agree": 3, "disagree": 0}, "mean_difference": -0.45, "mean_absolute_difference_as_percent_of_the_mean_size": 11.6, "mean_absolute_difference_in_changes_between_members_as_percent_of_their_mean_size": 13.8}, "LDA against r²SCAN+rVV10": {"on_each_member's_sign": {"agree": 3, "disagree": 0}, "on_each_pair's_order": {"agree": 3, "disagree": 0}, "mean_difference": -0.44, "mean_absolute_difference_as_percent_of_the_mean_size": 11.3, "mean_absolute_difference_in_changes_between_members_as_percent_of_their_mean_size": 15.6}, "HSE06 against r²SCAN+rVV10": {"on_each_member's_sign": {"agree": 3, "disagree": 0}, "on_each_pair's_order": {"agree": 3, "disagree": 0}, "mean_difference": 1.25, "mean_absolute_difference_as_percent_of_the_mean_size": 32.0, "mean_absolute_difference_in_changes_between_members_as_percent_of_their_mean_size": 8.4}}}, {"quantity": "the barrier to uniform reversal by the tetragonal structure, in meV per formula unit", "methods_and_checks": ["DFT, from structures that the learned potential PET-MAD proposed. Each semilocal functional has its own relaxations, and any other method is a single point on those of r²SCAN+rVV10. A film is a bulk cell, strained from its own composition's stress-free polar phase. A barrier is its top over the starting state, so it leaves out the larger climb from any lower structure on the way. Barriers have no measured values. The nearest checks against measurements follow, for r²SCAN+rVV10. The steepest slope of a uniform reversal's energy against its polarisation, on the route where it's least, against the coercive fields along c of (111) HfO2 films with Ce, Y or Zr: 7.7 times as large on 5 values (mark 50%). This missed our marks. Films switch by nuclei and moving walls."], "members": [{"member": "n = 0 (Hf32O64)", "r²SCAN+rVV10": 86.2, "r²SCAN": 85.0, "PBEsol": 80.4, "LDA": 79.7, "HSE06": 81.0}, {"member": "n = 2 (Hf30Ti2O64)", "r²SCAN+rVV10": 79.1, "r²SCAN": 76.1, "PBEsol": 74.7, "LDA": 79.7, "HSE06": 68.4}, {"member": "n = 4 (Hf28Ti4O64)", "r²SCAN+rVV10": 65.6, "r²SCAN": 54.8, "PBEsol": 62.3, "LDA": 72.2, "HSE06": 50.4}], "agreement": {"margin": 2.0, "all methods": {"on_each_member's_sign": {"agree": 3, "disagree": 0}, "on_each_pair's_order": {"agree": 2, "disagree": 0, "too_close_to_tell": 1}}, "r²SCAN against r²SCAN+rVV10": {"on_each_member's_sign": {"agree": 3, "disagree": 0}, "on_each_pair's_order": {"agree": 3, "disagree": 0}, "mean_difference": -5.0, "mean_absolute_difference_as_percent_of_the_mean_size": 6.5, "mean_absolute_difference_in_changes_between_members_as_percent_of_their_mean_size": 46.6}, "PBEsol against r²SCAN+rVV10": {"on_each_member's_sign": {"agree": 3, "disagree": 0}, "on_each_pair's_order": {"agree": 3, "disagree": 0}, "mean_difference": -4.5, "mean_absolute_difference_as_percent_of_the_mean_size": 5.8, "mean_absolute_difference_in_changes_between_members_as_percent_of_their_mean_size": 12.1}, "LDA against r²SCAN+rVV10": {"on_each_member's_sign": {"agree": 3, "disagree": 0}, "on_each_pair's_order": {"agree": 2, "disagree": 0, "too_close_to_tell": 1}, "mean_difference": 0.233, "mean_absolute_difference_as_percent_of_the_mean_size": 5.9, "mean_absolute_difference_in_changes_between_members_as_percent_of_their_mean_size": 63.6}, "HSE06 against r²SCAN+rVV10": {"on_each_member's_sign": {"agree": 3, "disagree": 0}, "on_each_pair's_order": {"agree": 3, "disagree": 0}, "mean_difference": -10.4, "mean_absolute_difference_as_percent_of_the_mean_size": 13.5, "mean_absolute_difference_in_changes_between_members_as_percent_of_their_mean_size": 48.5}}}, {"quantity": "the barrier to uniform reversal across the cation planes, in meV per formula unit", "methods_and_checks": ["DFT, from structures that the learned potential PET-MAD proposed. Each semilocal functional has its own relaxations, and any other method is a single point on those of r²SCAN+rVV10. A film is a bulk cell, strained from its own composition's stress-free polar phase. A barrier is its top over the starting state, so it leaves out the larger climb from any lower structure on the way. Barriers have no measured values. The nearest checks against measurements follow, for r²SCAN+rVV10. The steepest slope of a uniform reversal's energy against its polarisation, on the route where it's least, against the coercive fields along c of (111) HfO2 films with Ce, Y or Zr: 7.7 times as large on 5 values (mark 50%). This missed our marks. Films switch by nuclei and moving walls."], "members": [{"member": "n = 0 (Hf32O64)", "r²SCAN+rVV10": 171.1, "r²SCAN": 184.4, "PBEsol": 173.4, "LDA": 171.7, "HSE06": 200.3}, {"member": "n = 2 (Hf30Ti2O64)", "r²SCAN+rVV10": 155.5, "r²SCAN": 168.7, "PBEsol": 156.1, "LDA": 153.3, "HSE06": 181.6}, {"member": "n = 4 (Hf28Ti4O64)", "r²SCAN+rVV10": 137.2, "r²SCAN": 150.6, "PBEsol": 136.7, "LDA": 134.3, "HSE06": 160.4}], "agreement": {"margin": 2.0, "all methods": {"on_each_member's_sign": {"agree": 3, "disagree": 0}, "on_each_pair's_order": {"agree": 3, "disagree": 0}}, "r²SCAN against r²SCAN+rVV10": {"on_each_member's_sign": {"agree": 3, "disagree": 0}, "on_each_pair's_order": {"agree": 3, "disagree": 0}, "mean_difference": 13.3, "mean_absolute_difference_as_percent_of_the_mean_size": 8.6, "mean_absolute_difference_in_changes_between_members_as_percent_of_their_mean_size": 0.6}, "PBEsol against r²SCAN+rVV10": {"on_each_member's_sign": {"agree": 3, "disagree": 0}, "on_each_pair's_order": {"agree": 3, "disagree": 0}, "mean_difference": 0.8, "mean_absolute_difference_as_percent_of_the_mean_size": 0.7, "mean_absolute_difference_in_changes_between_members_as_percent_of_their_mean_size": 8.3}, "LDA against r²SCAN+rVV10": {"on_each_member's_sign": {"agree": 3, "disagree": 0}, "on_each_pair's_order": {"agree": 3, "disagree": 0}, "mean_difference": -1.5, "mean_absolute_difference_as_percent_of_the_mean_size": 1.2, "mean_absolute_difference_in_changes_between_members_as_percent_of_their_mean_size": 10.3}, "HSE06 against r²SCAN+rVV10": {"on_each_member's_sign": {"agree": 3, "disagree": 0}, "on_each_pair's_order": {"agree": 3, "disagree": 0}, "mean_difference": 26.2, "mean_absolute_difference_as_percent_of_the_mean_size": 16.9, "mean_absolute_difference_in_changes_between_members_as_percent_of_their_mean_size": 17.7}}}, {"quantity": "the barrier on the lowest free path found, in meV per formula unit", "methods_and_checks": ["DFT, from structures that the learned potential PET-MAD proposed. Each semilocal functional has its own relaxations, and any other method is a single point on those of r²SCAN+rVV10. A film is a bulk cell, strained from its own composition's stress-free polar phase. A barrier is its top over the starting state, so it leaves out the larger climb from any lower structure on the way. On a free path the rows of atoms needn't reverse in step, so its barrier depends on the cell's size. The main method is r²SCAN+rVV10. The other methods have only the saddle that is highest in the main one. Barriers have no measured values. The nearest checks against measurements follow, for r²SCAN+rVV10. The steepest slope of a uniform reversal's energy against its polarisation, on the route where it's least, against the coercive fields along c of (111) HfO2 films with Ce, Y or Zr: 7.7 times as large on 5 values (mark 50%). This missed our marks. Films switch by nuclei and moving walls."], "members": [{"member": "n = 0 (Hf32O64)", "r²SCAN+rVV10": 62.4, "r²SCAN": 66.7, "PBEsol": 61.2, "LDA": 61.1}, {"member": "n = 2 (Hf30Ti2O64)", "r²SCAN+rVV10": 51.1, "r²SCAN": 52.0, "LDA": 49.5}, {"member": "n = 4 (Hf28Ti4O64)", "note": "Its own record lists a doubt. On the free path HSE06 has only a point at the r²SCAN+rVV10 top, and is much lower there. Its own top may lie elsewhere on that path and be higher. The free path's top lies at 0.86 eV a cell in PET-MAD and 1.55 in r²SCAN+rVV10, where an atom has moved 0.26 Å from the path. So the search is a poor guide here, and it wasn't tested that this saddle still joins the two states.", "r²SCAN+rVV10": 48.1, "r²SCAN": 26.0, "PBEsol": 46.0, "LDA": 49.7, "HSE06": 11.6}]}, {"quantity": "the polarisation that reverses by the tetragonal structure, in μC/cm²", "methods_and_checks": ["DFT, from structures that the learned potential PET-MAD proposed. Each semilocal functional has its own relaxations, and any other method is a single point on those of r²SCAN+rVV10. A film is a bulk cell, strained from its own composition's stress-free polar phase. The nearest checks against measurements follow, for r²SCAN+rVV10. The polarisation by the tetragonal route, against spontaneous ones inferred from Y-doped HfO2 films: 12% off on 3 values (mark 20%). This met our marks. That polarisation, against √3 times the remanent one of (111) HfO2 films with Ce, Y or Zr: 2.1 times as large on 5 values (mark 20%); the changes are 46% off; 2 of 2 go the right way. This missed our marks. A remanent value counts only the part of a film that is polar and switches."], "members": [{"member": "n = 0 (Hf32O64)", "r²SCAN+rVV10": 53.9, "r²SCAN": 52.1, "PBEsol": 54.4, "LDA": 56.8}, {"member": "n = 2 (Hf30Ti2O64)", "r²SCAN+rVV10": 54.1, "r²SCAN": 51.4, "PBEsol": 54.6, "LDA": 57.6}, {"member": "n = 4 (Hf28Ti4O64)", "r²SCAN+rVV10": 54.5, "r²SCAN": 50.9, "PBEsol": 55.1, "LDA": 58.6}], "agreement": {"margin": 0.3, "all methods": {"on_each_member's_sign": {"agree": 3, "disagree": 0}, "on_each_pair's_order": {"agree": 0, "disagree": 3}}, "r²SCAN against r²SCAN+rVV10": {"on_each_member's_sign": {"agree": 3, "disagree": 0}, "on_each_pair's_order": {"agree": 0, "disagree": 2, "too_close_to_tell": 1}, "mean_difference": -2.7, "mean_absolute_difference_as_percent_of_the_mean_size": 5.0, "mean_absolute_difference_in_changes_between_members_as_percent_of_their_mean_size": 300.0}, "PBEsol against r²SCAN+rVV10": {"on_each_member's_sign": {"agree": 3, "disagree": 0}, "on_each_pair's_order": {"agree": 2, "disagree": 0, "too_close_to_tell": 1}, "mean_difference": 0.533, "mean_absolute_difference_as_percent_of_the_mean_size": 1.0, "mean_absolute_difference_in_changes_between_members_as_percent_of_their_mean_size": 16.7}, "LDA against r²SCAN+rVV10": {"on_each_member's_sign": {"agree": 3, "disagree": 0}, "on_each_pair's_order": {"agree": 2, "disagree": 0, "too_close_to_tell": 1}, "mean_difference": 3.5, "mean_absolute_difference_as_percent_of_the_mean_size": 6.5, "mean_absolute_difference_in_changes_between_members_as_percent_of_their_mean_size": 200.0}}}, {"quantity": "the polarisation that reverses across the cation planes, in μC/cm²", "methods_and_checks": ["DFT, from structures that the learned potential PET-MAD proposed. Each semilocal functional has its own relaxations, and any other method is a single point on those of r²SCAN+rVV10. A film is a bulk cell, strained from its own composition's stress-free polar phase. The nearest checks against measurements follow, for r²SCAN+rVV10. The polarisation by the tetragonal route, against spontaneous ones inferred from Y-doped HfO2 films: 12% off on 3 values (mark 20%). This met our marks. That polarisation, against √3 times the remanent one of (111) HfO2 films with Ce, Y or Zr: 2.1 times as large on 5 values (mark 20%); the changes are 46% off; 2 of 2 go the right way. This missed our marks. A remanent value counts only the part of a film that is polar and switches."], "members": [{"member": "n = 0 (Hf32O64)", "r²SCAN+rVV10": 68.1, "r²SCAN": 69.3, "PBEsol": 67.7, "LDA": 67.4}, {"member": "n = 2 (Hf30Ti2O64)", "r²SCAN+rVV10": 68.9, "r²SCAN": 70.7, "PBEsol": 68.3, "LDA": 67.5}, {"member": "n = 4 (Hf28Ti4O64)", "r²SCAN+rVV10": 69.7, "r²SCAN": 72.7, "PBEsol": 69.1, "LDA": 67.6}], "agreement": {"margin": 0.3, "all methods": {"on_each_member's_sign": {"agree": 3, "disagree": 0}, "on_each_pair's_order": {"agree": 0, "disagree": 0, "too_close_to_tell": 3}}, "r²SCAN against r²SCAN+rVV10": {"on_each_member's_sign": {"agree": 3, "disagree": 0}, "on_each_pair's_order": {"agree": 3, "disagree": 0}, "mean_difference": 2.0, "mean_absolute_difference_as_percent_of_the_mean_size": 2.9, "mean_absolute_difference_in_changes_between_members_as_percent_of_their_mean_size": 112.5}, "PBEsol against r²SCAN+rVV10": {"on_each_member's_sign": {"agree": 3, "disagree": 0}, "on_each_pair's_order": {"agree": 3, "disagree": 0}, "mean_difference": -0.533, "mean_absolute_difference_as_percent_of_the_mean_size": 0.8, "mean_absolute_difference_in_changes_between_members_as_percent_of_their_mean_size": 12.5}, "LDA against r²SCAN+rVV10": {"on_each_member's_sign": {"agree": 3, "disagree": 0}, "on_each_pair's_order": {"agree": 0, "disagree": 0, "too_close_to_tell": 3}, "mean_difference": -1.4, "mean_absolute_difference_as_percent_of_the_mean_size": 2.0, "mean_absolute_difference_in_changes_between_members_as_percent_of_their_mean_size": 87.5}}}]}